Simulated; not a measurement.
{"formula": "ScTiCoRu", "space_group": "F-43m", "property": "orbital make-up of the electronic states", "method": {"name": "r²SCAN, with Löwdin's projections of the states", "program": "our DFT code", "known_error": "In our tests on 61 crystals, our DFT code and VASP agreed within 0.05 eV on a centre and 1 point on a share nine times in ten, but another choice of orbitals often changes a share by 10 to 60% of itself, and typically moves a centre by 0.1 eV, or by 0.3 for an early metal's d and 0.7 for a metal's p."}, "notes": ["Our DFT code projects the states on free atoms' orbitals, made orthogonal by Löwdin's method, and our own script averages over energy, so counts and shares are approximate.", "A shell's centre is the mean energy of the middle 80% of its filled states, over all its element's atoms, and its marks are the means around their 10% and 90% points. Its count includes its share of the bonds, so a formally empty shell has one too.", "Energies are from the Fermi level, and states are counted down to −12 eV, or −17 for Sc 3d and Ti 3d. A shell may have gaps between its marks, so its centre is a mean and needn't be a level. Weight in a distant band can pull a mark far out, and the centre too.", "Densities of states are of both spins, and are converged to about 5%, except beside narrow peaks and in dips. Those at the Fermi level are averaged over about 0.1 eV, so beside a steep edge they take in its tail.", "The rest of the states lies in shells that aren't named, such as most elements' outer s, or in no orbital, as between the atoms. Most metals' empty p shells aren't projected on, so their neighbours' counts and shares take in part of that weight.", "The d shell of Sc is wide enough to take in part of the neighbours' states, so its weight in the filled states and at the Fermi level can be too high.", "The remaining notes are on the crystal's structure and ground state.", "r²SCAN puts the magnetic metals Cr, Fe and Co too low in energy beside many of their compounds, so one that has been made can seem unstable, most of all where that element is among its competing phases.", "r²SCAN can give a metal moments that are too large, or that the real one lacks, and can choose the wrong order."], "structure": {"cell": {"a": 6.186}, "sites": [["Sc", "4a", 0, 0, 0], ["Ti", "4b", 0.5, 0.5, 0.5], ["Co", "4c", 0.25, 0.25, 0.25], ["Ru", "4d", 0.75, 0.75, 0.75]], "relaxed_in": "r²SCAN", "starting_structure": "a calculated one from the Alexandria database"}, "values": {"filled_shells": {"Sc 3d": {"electrons_per_atom": 2.0, "centre_eV": -2.35, "lower_mark_eV": -4.0, "upper_mark_eV": -0.8}, "Ti 3d": {"electrons_per_atom": 2.8, "centre_eV": -2.19, "lower_mark_eV": -3.8, "upper_mark_eV": -0.8}, "Co 3d": {"electrons_per_atom": 7.9, "centre_eV": -2.02, "lower_mark_eV": -3.4, "upper_mark_eV": -1.0}, "Ru 4d": {"electrons_per_atom": 7.5, "centre_eV": -2.59, "lower_mark_eV": -3.8, "upper_mark_eV": -1.3}}, "states_at_the_fermi_level_per_eV_per_atom": 0.33, "mean_states_per_eV_per_atom_in_ranges_from_the_fermi_level": {"−1.5 to 0 eV": 0.97, "−0.3 to 0 eV": 0.22, "0 to 0.3 eV": 0.46, "0 to 1.5 eV": 0.82}, "shares_at_the_fermi_level_percent": {"Ti 3d": 29, "Ru 4d": 15, "Co 3d": 14, "Sc 3d": 13, "the rest": 28}, "states_at_the_fermi_level_per_eV_per_atom_of_its_element": {"Sc 3d": 0.18, "Ti 3d": 0.38, "Co 3d": 0.19, "Ru 4d": 0.19}}, "ground_state": {"method": "r²SCAN", "program": "our DFT code", "energy_above_hull_meV_per_atom": 48, "magnetic_order": "antiferromagnetic"}, "notes_on_the_results": {"notes": ["Within 1.5 eV of the Fermi level the density of states, per eV and atom and averaged over about 0.1 eV, is highest (2.10) at the upper end of that range. Within 1.5 eV of the Fermi level it is lowest (0.19) at −0.25 eV."]}, "run_times": {"this_property": ["Our DFT code, r²SCAN single point with density of states, 2 runs (8 atoms, 384 k-points, 2,475-point k-mesh for the density of states, spin-polarised): 66 to 74 s each on 16 vCPUs (Intel Xeon)."]}}